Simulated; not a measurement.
{"formula": "Cs2ReClF6", "space_group": "C2/m", "property": "orbital make-up of the electronic states", "method": {"name": "r²SCAN, with Löwdin's projections of the states", "program": "our DFT code", "known_error": "In our tests on 61 crystals, our DFT code and VASP agreed within 0.05 eV on a centre and 1 point on a share nine times in ten, but another choice of orbitals often changes a share by 10 to 60% of itself, and typically moves a centre by 0.1 eV, or by 0.3 for an early metal's d and 0.7 for a metal's p."}, "notes": ["Our DFT code projects the states on free atoms' orbitals, made orthogonal by Löwdin's method, and our own script averages over energy, so counts and shares are approximate.", "A shell's centre is the mean energy of the middle 80% of its filled states, over all its element's atoms, and its marks are the means around their 10% and 90% points. Its count includes its share of the bonds, so a formally empty shell has one too.", "What a shell has below the lowest energy that is counted, as in the 2s bands of N, O and F, is left out, so its count can be short.", "Energies are from the valence-band top, and states are counted down to −12 eV, or −17 for Cs 5p. A shell may have gaps between its marks, so its centre is a mean and needn't be a level. Weight in a distant band can pull a mark far out, and the centre too.", "The shares of the highest filled and the lowest empty state are means over any states that are degenerate with them. Those within 0.3 eV can differ, since a flatter band nearby can outweigh that state.", "The rest of the states lies in shells that aren't named, such as most elements' outer s, or in no orbital, as between the atoms. Most metals' empty p shells aren't projected on, so their neighbours' counts and shares take in part of that weight.", "The empty d shell of Cs isn't projected on, so the other atoms' shares take in part of that weight.", "These states are calculated without spin–orbit coupling, which would split Cs 5p and Re 5d.", "The remaining notes are on the crystal's structure and ground state.", "The magnetic orders were compared without spin–orbit coupling, which is strong on Re, and can change which is lowest.", "r²SCAN can choose the wrong magnetic order, or give one to a crystal that really has none."], "caution": "The crystal's structure or ground state is in some doubt; see the notes after the results.", "values": {"filled_shells": {"Cs 5p": {"electrons_per_atom": 6.0, "centre_eV": -6.8, "lower_mark_eV": -7.3, "upper_mark_eV": -6.0}, "Re 5d": {"electrons_per_atom": 4.0, "centre_eV": -5.06, "lower_mark_eV": -7.8, "upper_mark_eV": 0.0}, "Cl 3p": {"electrons_per_atom": 5.8, "centre_eV": -0.52, "lower_mark_eV": -0.6, "upper_mark_eV": -0.4}, "F 2p": {"electrons_per_atom": 5.5, "centre_eV": -5.12, "lower_mark_eV": -7.3, "upper_mark_eV": -3.9}}, "shares_within_0.3_eV_of_the_valence_band_top_percent": {"Re 5d": 58, "F 2p": 34, "Cl 3p": 6, "the rest": 2}, "shares_within_0.3_eV_of_the_conduction_band_bottom_percent": {"Re 5d": 65, "F 2p": 32, "the rest": 2}, "shares_of_the_highest_filled_state_percent": {"Re 5d": 49, "F 2p": 30, "Cl 3p": 20, "the rest": 2}, "shares_of_the_lowest_empty_state_percent": {"Re 5d": 66, "F 2p": 31, "the rest": 3}, "other_spins_edge_below_the_valence_band_top_eV": 0.33, "other_spins_edge_above_the_conduction_band_bottom_eV": 0.83, "top_and_bottom_have_opposite_spins": false}, "structure": {"cell": {"a": 10.552, "b": 5.514, "c": 8.208, "beta": 111.33}, "sites": [["Cs", "4i", 0.2166, 0, 0.6736], ["Re", "2a", 0, 0, 0], ["Cl", "2d", 0, 0.5, 0.5], ["F", "4i", 0.1108, 0, 0.2474], ["F", "8j", 0.1118, 0.2398, 0.9629]], "relaxed_in": "r²SCAN", "starting_structure": "a calculated one from the Alexandria database"}, "ground_state": {"method": "r²SCAN", "program": "our DFT code", "energy_above_hull_meV_per_atom": 44, "magnetic_order": "ferromagnetic", "kind_of_order_is_decided_in_this_method": false}, "notes_on_the_results": {"notes": ["The highest energy at which Cs 5p holds most of the states is −6.19 eV, and the next band begins 0.15 eV above that.", "The remaining notes are on the crystal's structure and ground state.", "The magnetic order is undecided, since the lowest states are too close to rank with confidence.", "Without a U, the gap in r²SCAN of a compound with moments on an open d shell can be several times too narrow."]}, "run_times": {"this_property": ["Our DFT code, r²SCAN single point with density of states (10 atoms, 144 k-points, 1,152-point k-mesh for the density of states, spin-polarised): 79 s on 16 vCPUs (Intel Xeon)."]}}